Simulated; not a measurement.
{"formula": "Ag3RhBr2F6", "space_group": "C2/m", "property": "electric field gradients and quadrupole couplings", "method": {"name": "r²SCAN", "program": "dft", "known_error": "In our tests on 74 crystals, none a known magnet or with a U, 83 quadrupole couplings lay typically 10% from the measured ones, but small ones can be far off, and in four salts with nearly degenerate d orbitals Fe's Mössbauer splittings were mostly 1.6 to 3 times too large."}, "notes": ["The gradients are for atoms at rest. Vzz is the tensor's principal value of largest size. A coupling is the size of eQVzz/h, for the isotope's tabulated quadrupole moment Q (Stone, IAEA, INDC(NDS)-0833, 2021). A site's number counts its element's sites in the structure's order.", "The gradients are those of the magnetic state, whose order, uneven filling of the orbitals or slight distortion can give a site a gradient or an asymmetry that the structure's symmetry forbids. Where it makes a site's atoms differ, the largest is given. An NQR line leaves out the hyperfine field of that order, which would split it.", "The remaining notes are on the crystal's structure and ground state.", "Without a U, r²SCAN can turn an insulating oxide or halide with moments into a metal.", "r²SCAN can give a metal moments that are too large, or that the real one lacks, and can choose the wrong order."], "caution": "Some of these results are doubtful; see the notes after them.", "values": {"sites": {"Ag1": {"Vzz_1e21_V_per_m2": -0.8, "asymmetry": 0.33}, "Ag2": {"Vzz_1e21_V_per_m2": 3.99, "asymmetry": 0.87}, "Rh": {"Vzz_1e21_V_per_m2": 9.34, "asymmetry": 0.87}, "Br": {"Vzz_1e21_V_per_m2": 23.6, "asymmetry": 0.6, "Vzz_axis": "at 42° to its shortest bond (to Ag)", "isotope": "79Br", "quadrupole_coupling_size_MHz": 176, "highest_NQR_line_MHz": 93.1}, "F1": {"Vzz_1e21_V_per_m2": 13.6, "asymmetry": 0.02}, "F2": {"Vzz_1e21_V_per_m2": 15.2, "asymmetry": 0.72}}}, "structure": {"cell": {"a": 12.86, "b": 6.44, "c": 4.987, "beta": 91.95}, "sites": [["Ag", "2a", 0, 0, 0], ["Ag", "4f", 0.25, 0.25, 0.5], ["Rh", "2d", 0, 0.5, 0.5], ["Br", "4i", 0.1923, 0, 0.8658], ["F", "4i", 0.3769, 0, 0.2788], ["F", "8j", 0.0671, 0.2832, 0.2992]], "relaxed_in": "r²SCAN", "starting_structure": "a calculated one from the Alexandria database"}, "ground_state": {"method": "r²SCAN", "program": "dft", "energy_above_hull_meV_per_atom": 0, "magnetic_order": "ferromagnetic"}, "notes_on_the_results": {"notes": ["By Löwdin's projections, Br's p orbital along the axis of Vzz holds 1.68 electrons, and the two across it 1.84 each on average. These counts move charge from anions to cations, so they compare only between sites with like neighbours, and to about 0.03 electron. In our tests an imbalance of under 0.2 electron followed the gradient poorly.", "At Ag1, Ag2, Rh, F1 and F2, a coarser mesh of k-points may change the gradient by up to a quarter, or by 0.04 × 10²¹ V/m² where it is small.", "Where the asymmetry is near 1, Vzz's sign and axis say little.", "The remaining notes are on the crystal's structure and ground state.", "The ground state leaves out spin–orbit coupling, which is strong on Rh, and can change or remove the moments, and with them the order and any gap."]}, "run_times": {"this_property": ["r²SCAN single point with electric field gradients, 2 runs (12 atoms, spin-polarised): 73 s (432 k-points) and 87 s (960 k-points) on 16 vCPUs (Intel Xeon).", "r²SCAN single point (12 atoms, 480 k-points, spin-polarised): 80 s on 16 vCPUs (Intel Xeon).", "Together these used 64 vCPU-minutes."]}}